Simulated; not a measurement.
{"formula": "Cs5AgI4", "space_group": "I4/mmm", "property": "Bader charges", "method": {"name": "r²SCAN+rVV10, with Bader's analysis of the density", "program": "our DFT code", "known_error": "In our tests on over 100 crystals, our DFT code's and VASP's mean charges of an element differed by 0.01 e in the median, and by about 0.3 e at most, in perchlorates, where our DFT code's match a calculation with all the electrons."}, "notes": ["Sites are numbered by element in the order of the structure's list, and are given only where an element's atoms differ by 0.05 e or more.", "A Bader charge is not an oxidation state: in a salt it's usually smaller, and in an alloy it also counts how the atoms share the space.", "Our own script averages the atoms' charges, and gives any maximum of the density on a bond between two like atoms of a non-metal or metalloid to those atoms.", "The values leave out spin–orbit coupling.", "The remaining notes are on the crystal's structure and ground state.", "r²SCAN+rVV10 puts Cu's and Ag's filled d levels too high, so such a compound's gap is typically 1 to 2 eV too narrow, and can close."], "values": {"mean_charges_e": {"Cs": 0.8, "Ag": -0.73, "I": -0.82}, "charges_of_unlike_sites_e": {"Cs1": 0.76, "Cs2": 0.81, "Cs3": 0.8}, "mean_basin_volumes_Å3": {"Cs": 43.2, "Ag": 59.8, "I": 64.0}}, "structure": {"cell": {"a": 5.408, "c": 38.193}, "sites": [["Cs", "2a", 0, 0, 0], ["Cs", "4e", 0, 0, 0.2001], ["Cs", "4e", 0, 0, 0.4013], ["Ag", "2b", 0, 0, 0.5], ["I", "4e", 0, 0, 0.0999], ["I", "4e", 0, 0, 0.3007]], "relaxed_in": "r²SCAN+rVV10", "starting_structure": "a calculated one from the Alexandria database"}, "ground_state": {"method": "r²SCAN+rVV10", "program": "our DFT code", "energy_above_hull_meV_per_atom": 83, "magnetic_order": "none"}, "notes_on_the_results": {"notes": ["The basins leave out 5% of the cell, where the density is under 0.001 electrons per bohr³."]}, "run_times": {"this_property": ["Our DFT code, r²SCAN+rVV10 single point with Bader charges (10 atoms, 81 k-points): 45 s on 4 vCPUs (Intel Xeon)."]}}